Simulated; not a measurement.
{"film": "RuAl", "face": "RuAl(110)", "precursor": "Ru(C6H6)(chd)", "co_reactants": ["Al(N(CH3)2)3", "H2"], "abbreviations": {"chd": "1,3-cyclohexadiene, C6H8", "C6H6": "benzene, C6H6"}, "about": "A calculated cycle of thermal atomic layer deposition (ALD), in growth on one face of the film itself, so it says nothing of nucleation on another material. Its values are calculated, and use a measurement only where they say so. The precursor and the process may never have been tried, and volatility wasn't calculated. * marks an adsorbed species, (g) a gas and (s) a solid. Formulas show which atoms are joined, and no multiple bonds.", "caveat": "In rev-vdW-DF2's tests of this slab with Cl, CO and an adatom, a finer k-mesh than the energies' moved an energy of adsorption by up to 0.007 eV (0.4%), a wider cell (where the site was the same) by 0.01 eV (0.6%), and more held layers by 0.05 eV (2.7%), where the percentages are of those energies' mean size. The clean slab has no moment in rev-vdW-DF2, but r²SCAN+rVV10 has a magnetic state that is 1 meV an atom lower, which isn't used.", "series": ["Thermal ALD on RuAl(110) with Al(N(CH3)2)3 and then H2, in which the metal's precursor changes", "Thermal ALD on RuAl(110) from Ru(C6H6)(chd), in which the co-reactant changes", "Thermal ALD from Ru(C6H6)(chd) and Al(N(CH3)2)3 and then H2, in which the film or its face changes"], "conditions": "Ru(C6H6)(chd) at 10 Pa for 2 s, then Al(N(CH3)2)3 at 100 Pa for 10 s, then H2 at 100 Pa for 10 s, each followed by 5 s in vacuum. Single Al(N(CH3)2)3 units are in equilibrium with larger molecules, which are taken to land as such units with no barrier.", "method": {"slab": "The slab was cut from the crystal at rev-vdW-DF2's lattice (a = 2.993 Å), and is 6.3 Å thick, with its lowest 50% of atoms held and Al and Ru outermost. In rev-vdW-DF2 its surface energy is 42% above that of the lowest face that was tried, (100), at chemical potentials midway between those of the film's equilibria with its two neighbouring solids.", "dft": "Plane-wave PAW DFT in our DFT code. Each adsorbed fragment and each step was calculated alone on a slab about 11 to 14 Å wide. Learned potentials proposed poses and paths, and rev-vdW-DF2 gave the structures and the adsorbates' harmonic vibrations. r²SCAN+rVV10, optB88-vdW and RPBE are single points on those. optB88-vdW is close kin to rev-vdW-DF2, so their agreement shows little. RPBE has no dispersion, and can leave a molecule unbound on those structures, which acts as a false barrier to its landing, so its kinetics means little for bulky precursors.", "network": "The steps were listed by rule: the loss of each ligand, the scissions of small fragments, chosen transfers of H and of ligands, and the ways to volatile products. A step outside that list may be faster. A metal complex or silane that any of our cycles doses is taken only in the pose in which it lands, even where a step makes it on the face. Some have a form that is lower by 0.2 to about 2 eV, so such a step can be far too slow. A larger ligand breaks down only by the one or two routes that a rough search with the learned potential PET-MAD found easiest, and takes H in one order. That choice matters: for one Ru precursor, adding other cycles' carbon fragments cut the growth 7 to 600 times, and the precursor's own deposition thousands of times. The co-reactant by itself runs on all this cycle's steps, which depend on the precursor's ligands, so its own deposit, and whether growth counts as self-limited, can differ greatly between cycles on one face.", "rates": "Harmonic transition-state theory, on the adsorbates' own modes less a saddle's lowest, with those under 50 cm⁻¹ raised to that, and ideal gases with their full entropy. There's no tunnelling, and equivalent paths count once. Diffusion and a molecule's landing in its adsorbed state are assumed to have no barrier. An atom joins or leaves a solid, with no barrier, as a bare adatom. On a flat face a lone one usually lies well above the solid, so the last ligand may leave more easily at a real step or island. A metal atom can also do so with one of the face's O, as at a kink, and in a further run with one halogen. Either can give etching, which may or may not be real. Where DFT's layers of a compound film's own elements, or of Al or Zn, gather into islands, atoms also pass straight between those and the solids, which can speed etching as well as growth, though a step's values are a lone adatom's. Other atoms first have to leave theirs.", "simulation": "Our own mean-field rate equations, with 15 sites a nm² and nothing fitted to measurements, ran from the clean face for up to 100 cycles. Residues can go on building up for thousands, so even a growth that isn't marked as still changing may later fall, or stop. By-products never return, one with a metal, Si or B but no C or H leaves no faster than its vapour pressure in that functional allows (where it isn't also a reactant, and the calculated solids and 100 Pa of O2 can make it up; RPBE's is often many powers of ten above the others', and can give false etching), and the face keeps its structure. In a cycle, residues stay on top and block the face, and a solid that their chemical potentials favour is only noted. The precursor was also run by itself, on the steps that all its cycles on this face share, and once more with its metal's carbides, nitrides, oxides and phosphides free to grow and one atomic layer of the film within reach. Any carbon of its own can also become graphite, with no barrier, in a third such run, and in no other. In those three its own O, and its N except on a nitride, are crowded as its other fragments are. No other solid has a surface of its own, so the model can miss the growth of an oxide that ends a real window. The cycles ended sooner only where they repeated exactly, or were very slow to integrate. Any others are marked as still changing if their deposit varied by over 5% plus 0.005 atoms a nm² in the last 30, unless they swing. A swing's mean can depend on the time steps. The metal and each calculated compound of the film's two elements can grow, with no barrier to nucleation or to mixing, though a bare metal atom reaches a compound only through its pure solid, and one atomic layer of the earlier film can react in each cycle, or in the whole of a reactant's run by itself. Many windows rest on that depth. Bare foreign adatoms that are under 1e-20 a site name no solid, unless the face also holds islands of them, or bare carbon chains.", "crowding": "A fragment's binding weakens as in DFT's layers of it, or of one with the same two or more atoms other than H, and steeply beyond the densest, which a small cell can make too sharp for a large ligand. Any other, and NH3, is raised by the layer's spreading pressure times its van der Waals footprint, and if it's volatile by at most its binding. Any attraction in DFT's layers is left out, unless single atoms gather into islands. A gas with a calculated vapour pressure counts as volatile above 1e-4 Pa, a sharp switch that can itself start or stop the growth. Only this cycle's own layers lend their curves, so another cycle on this face may crowd the same fragment differently. A molecule that may lie on top of the layer takes almost no room, so one that evaporates slowly can pile up past a layer. A metal complex's saddle is raised as its reactants are, and any other by the mean of its two sides. There are no hydrogen bonds between unlike species, so NH3 and H2O are hindered too much. In 5678 of our rev-vdW-DF2 calculations of a fragment or a saddle in a layer of another, made after this rule was chosen, the mean rise was 0.52 eV, and 0.80 eV by this rule, whose mean error was 0.50 eV (77% of the rises' mean size). 40% of those layers were of O, CO, Cl or F, and 75% on pure metals. A full layer can jam, since a step's products need their whole size in it, which can give a false lack of growth. Growth can be very sensitive to those sizes: making one residue 7% smaller cut one cycle's a hundredfold, and giving fragments that differ only in H their own sizes, in place of one, moved some onsets by over 200 K, in several functionals alike. The model also assumes that H crowds only H, that bare metal atoms crowd only each other, that a co-reactant's own O, N, halogen, Si, B, Al or Zn species crowd only each other (but for O beside a halide or oxide precursor), and that all the rest crowd each other. In DFT's layers those groups do crowd each other. The assumption stands in for a real layer's defects and for reactions on top of it, so the groups' amounts can add up to more than a real face holds. One further run has a single group. Where a layer was calculated in two cells, and its lone fragment binds more strongly in the wider one than in the narrower, that gain is left out, as is any smaller repulsion."}, "checks_against_measurements": ["This model missed our pass mark against published processes (70% of each outcome right, and temperatures within 50 K, better than guessing their median and 75% in order). So did an earlier version, whose cases guided its changes. It ran at its own doses, on flat faces, and is fitted to no case, but wasn't built blind to any. Growth counted, self-limited or not, at any temperature that the paper tried, unless one foreign solid stayed favoured. The figures are rev-vdW-DF2's. Its new cases are too few for a pass. Of 6 processes that grew the metal, it grew it in 3, but all of those are just old cases with one more dose. In 6 that grew an oxide or a nitride, it grew no metal, but nothing else either. For 7 precursors, its temperatures of decomposition were a mean 219 K from the published ones (42% of the absolute temperature; +162 K with its sign), or 120 K (23%; +40 K) if their carbon can become graphite, against 85 K for guessing their median. Many of the published ones are only upper bounds, and one is disputed. On the old cases, which are no test of the changes, it grew the metal in 19 of the 24 that did (RPBE in 4, and rev-vdW-DF2 in 2 if every adsorbate crowds every other), and wrongly in 3 of the 11 that didn't. It was off by 78 K (16%; +58 K) in 18 lowest reported temperatures of growth, against 47 K for guessing, and by 267 K (50%; +255 K) in 8 of decomposition, or 126 K (24%; +37 K) with graphite, against 86 K. Temperatures outside 50 to 650 °C count as those ends, and without graphite 9 of the 15 precursors didn't decompose below 650 °C. Most of the processes that grew the metal burn the ligands of Ru, Rh or Ir, and none confirms the model's growth from a chloride, or of a silicide or an aluminide.", "The model also missed our pass mark on published processes for Co, Cu, Ni, Pt, W and four nitrides, with no silicide or aluminide among them. They were listed beforehand, but the model was then changed after runs on closely related cycles, and a few weren't calculated. In rev-vdW-DF2 it grew the metal in 13 of 15 that did (7 if every adsorbate crowds every other, and 4 in RPBE), though two of those were only a Cu precursor's own decomposition. The count stayed at 13 until more of nitrogen's steps were added, which made it 14, but that came after these results had been seen, so the gain is no test. It grew the metal in just 2 of 12 more that had been set aside as poorer tests. It grew a conducting nitride in 2 of 10 that did, and only from 450 °C. Of 28 that gave an oxide, another nitride or nothing, it wrongly grew the conductor in 11 (4 with that crowding), and nothing in 14. With O₂ or O₃ as the only co-reactant, all 12 processes of Co, Cu, Ni and W really gave oxides, but it gave the metal in 7. It was off by a mean 122 K (23% of the absolute temperature; +89 K with its sign) in 11 lowest reported temperatures of growth, most of all on the nitrides, against 79 K for guessing their median. In 11 temperatures of decomposition, many only bounds and none on Cu or Ni, it was off by 264 K (51%; +264 K), or 135 K (26%; +84 K) with graphite, against 66 K. Those figures count as 650 °C the 2 that didn't grow below that, and the 7 that didn't decompose (1 with graphite).", "Against the tabulated enthalpies of 26 whole reactions of 12 precursors (halides, carbonyls and RuO₄), for each molecule of precursor, the mean absolute error was 1.57 eV (47% of the mean size) in rev-vdW-DF2, 1.59 (47%) in r²SCAN+rVV10, 1.94 (57%) in optB88-vdW and 1.76 (52%) in RPBE. Every one was too far uphill in every method, so the methods' spread doesn't show this error. VASP repeated three of them in all but RPBE, and was a further 0.05 to 0.36 eV uphill (2% to 13% of the error). In rev-vdW-DF2, 93 differences between them of over 0.3 eV (5.1 on average) were 15% off, and 95% had the right sign. So rev-vdW-DF2 missed our pass mark (0.5 eV and 15%). For 3 that burn two precursors' ligands, the mean absolute error was 5.53 eV (8.9% of the mean size) in rev-vdW-DF2, 4.46 (7.1%) in r²SCAN+rVV10, 5.67 (9.1%) in optB88-vdW and 4.88 (7.8%) in RPBE. So rev-vdW-DF2 missed our pass mark (the same).", "Against 15 barriers of small molecules on Ru, Rh, Ir and NiAl, derived from measurements (three are those of functionals that match molecular beams, one of them RPBE), the mean absolute error was 0.41 eV (46% of the mean size) in rev-vdW-DF2, 0.50 (55%) in r²SCAN+rVV10, 0.35 (39%) in optB88-vdW and 0.16 (18%) in RPBE. On average rev-vdW-DF2 put the 7 from the gas 0.56 eV (77%) too low, the 5 splittings on the surface 0.29 eV (31%) too low and the 3 recombinations 0.28 eV (22%) too high. In rev-vdW-DF2, 29 differences between them of over 0.2 eV (0.87 on average) were 58% off, and 86% had the right sign. So rev-vdW-DF2 missed our pass mark (0.2 eV and 25%, with differences under 50% off and 85% right in sign). RPBE met it. Trends between faces are barely tested. No measured case had a halogen, a precursor or a large ligand, or was on Mo or a silicide.", "Against 9 binding energies of H, O and small molecules on Ru, Rh and Ir, derived from measurements, the mean absolute error was 0.33 eV (29% of the mean size) in rev-vdW-DF2, 0.49 (43%) in r²SCAN+rVV10, 0.33 (29%) in optB88-vdW and 0.29 (25%) in RPBE. In rev-vdW-DF2, all of them were too strong. RPBE's error is mostly that of NH₃ and two alkanes, which it binds too weakly or not at all. In rev-vdW-DF2, 7 differences between them of over 0.2 eV (0.61 on average) were 25% off, and 100% had the right sign. So rev-vdW-DF2 missed our pass mark (0.2 eV and 25%, with differences under 50% off and 85% right in sign). Trends between faces are barely tested. No measured case had a halogen, a precursor or a large ligand, or was on Mo or a compound."], "this_network": {"fragments": 83, "steps": {"with a saddle": 113, "with no saddle on their lowest proposed path": 1, "with an estimated top": 3}, "layers": 16}, "how_steps_are_given": "Each functional's list is the reaction energy and the barrier (electronic, in eV), and log10 of the rate constant per second at 200, 300 and 400 °C. All are for the bare face, and count from reactants that lie apart, so crowding changes them. A rate is the constant times each reactant's coverage, and a landing's is for one site at its dose's pressure. The bonds and the prefactor are rev-vdW-DF2's, and the prefactor goes with the electronic barrier at 300 °C. The lists of fastest steps rank only scissions, chosen transfers and desorption, and not additions or most other reverse steps, which may be faster.", "cycle": {"simulation": "rev-vdW-DF2's at 350 °C", "outcome": "self-limited growth, with solid AlN favoured", "its last cycle's balance for each Ru atom, to two figures, without traces but with side reactions, which an endless supply of gas can make huge": "Ru(C6H6)(chd)(g) + 0.35 [Al(N(CH3)2)3]2(g) + 4.6 H2(g) → 0.72 RuAl(s) + 0.27 Ru(s) + C6H6(g) + 0.056 HN(CH3)2(g) + 0.47 CH3NCH2(g) + 1.1 C2H4(g) + 1.6 HCN(g) + 5.3 CH4(g)", "route": "One closed route along that cycle's net flows, for one unit of RuAl. Others run beside it, so its net reaction needn't be the balance. On balance this route takes up no H2.", "net": {"reaction": "Ru(C6H6)(chd)(g) + 1/2 [Al(N(CH3)2)3]2(g) → RuAl(s) + C6H6(g) + 13/4 C2H4(g) + 3 HCN(g) + 5/2 CH4(g)", "electronic energy, and free energy at 200, 300 and 400 °C with each gas at 1 bar, in eV": {"rev-vdW-DF2": [4.6, -2.41, -3.72, -5.02], "r²SCAN+rVV10": [5.04, -1.97, -3.28, -4.57], "optB88-vdW": [4.45, -2.55, -3.86, -5.16], "RPBE": [1.86, -5.15, -6.46, -7.76]}, "agreement": "The functionals agree on the sign at 300 °C, where they differ by up to 3.18 eV, or 73% of its mean size.", "by_other_methods": {"about": "Enthalpy at 298 K, partly from measurement. The gases and the solid's free atoms are in each method, in Gaussians, with rev-vdW-DF2's vibrations. The atoms condense by their elements' measured enthalpies of sublimation (CRC Handbook, 2000), and a compound forms from its elements in rev-vdW-DF2. It has no spin–orbit coupling, whose lowering of a heavy atom would put deposition further downhill. No rate or simulation uses it. Against the tabulated enthalpies of 12 reductions of gaseous halides and oxides by H₂, the mean absolute error was 0.46 eV (20% of the mean size) in ωB97M-V, 0.55 (23%) in ωB97M(2) and 0.35 (15%) in CCSD(T). So ωB97M-V missed our pass mark (0.5 eV and 15%). On the 26 reactions by which the slabs' methods were checked, the mean absolute error was 0.72 eV (21% of the mean size) in ωB97M-V, 0.85 (25%) in ωB97M(2) and 0.32 (9.4%) in CCSD(T). On the 3 that burn ligands, the mean absolute error was 1.68 eV (2.7% of the mean size) in ωB97M-V, 1.68 (2.7%) in ωB97M(2) and 0.32 (2.1%) in CCSD(T) (on the 1 that gave a value). No scored case had Rh or Ir.", "enthalpy_at_25_°C_eV": {"ωB97M-V": 3.43, "ωB97M(2)": 4.11}}}, "doses": [{"dose": "Ru(C6H6)(chd)", "sum": "Ru(C6H6)(chd)(g) + 3/2 C* → Ru(s) + C6H6(g) + 3/2 CCHCHCC* + 5/2 H2(g)", "steps": [{"step": "Ru(C6H6)(chd)(g) → Ru(C6H6)(chd)*", "rev-vdW-DF2": [-1.12, 0.0, 3.7, 3.7, 3.6], "r²SCAN+rVV10": [-1.27, 0.0, 3.7, 3.7, 3.6], "optB88-vdW": [-1.08, 0.0, 3.7, 3.7, 3.6], "RPBE": [0.39, 0.39, -5.3, -4.4, -3.7]}, {"step": "Ru(C6H6)(chd)* → Ru(cyclo[CCHCHCHCHCH])(chd)* + H*", "rev-vdW-DF2": [-2.45, 0.26, 11.3, 11.4, 11.6], "r²SCAN+rVV10": [-2.77, 0.2, 12.0, 12.0, 12.1], "optB88-vdW": [-2.34, 0.26, 11.3, 11.5, 11.6], "RPBE": [-1.54, 0.43, 9.5, 10.0, 10.3], "bonds_at_the_saddle": "C–H 1.53 Å", "log10_prefactor": 13.8}, {"step": "Ru(cyclo[CCHCHCHCHCH])(chd)* → Ru(chd)* + cyclo[CCHCHCHCHCH]*", "rev-vdW-DF2": [0.4, -0.8, 1.6, 3.3], "r²SCAN+rVV10": [0.39, 1.37, -1.5, 1.0, 2.8], "optB88-vdW": [0.45, 1.29, -0.7, 1.7, 3.4], "RPBE": [0.32, 1.21, 0.2, 2.4, 4.0], "bonds_at_the_saddle": "Ru–C 3.21 Å", "log10_prefactor": 13.1}, {"step": "Ru(chd)* → Ru(cyclo[CH2CHCHCHCHCH])* + H*", "rev-vdW-DF2": [-0.61, 9.7, 10.3, 10.7], "r²SCAN+rVV10": [-0.76, 0.4, 9.8, 10.4, 10.7], "optB88-vdW": [-0.44, 0.5, 8.8, 9.5, 10.1], "RPBE": [-0.02, 0.42, 9.6, 10.2, 10.6], "bonds_at_the_saddle": "C–H 1.48 Å", "log10_prefactor": 13.9}, {"step": "Ru(cyclo[CH2CHCHCHCHCH])* → Ru* + cyclo[CH2CHCHCHCHCH]*", "note": "Its top is the highest of several saddles. In DFT further bonds parted beyond its top.", "rev-vdW-DF2": [0.38, 1.27, 0.8, 3.0, 4.5], "r²SCAN+rVV10": [0.4, 2.7, 4.3], "optB88-vdW": [0.38, 0.5, 2.7, 4.3], "RPBE": [0.34, 1.34, 0.0, 2.3, 4.0], "bonds_at_the_saddle": "Ru–C 2.59 Å", "log10_prefactor": 14.1}, {"step": "cyclo[CH2CHCHCHCHCH]* → C6H6* + H*", "rev-vdW-DF2": [-0.47, 0.63, 8.2, 9.1, 9.8], "r²SCAN+rVV10": [-0.67, 0.65, 8.0, 8.9, 9.6], "optB88-vdW": [-0.39, 0.67, 7.7, 8.7, 9.4], "RPBE": [-0.36, 0.72, 7.2, 8.3, 9.1], "bonds_at_the_saddle": "C–H 1.56 Å", "log10_prefactor": 14.6}, {"step": "C6H6* → C6H6(g)", "rev-vdW-DF2": [1.59, 1.59, 0.5, 3.4, 5.4], "r²SCAN+rVV10": [1.92, 1.92, -3.0, 0.5, 3.0], "optB88-vdW": [1.35, 1.35, 3.1, 5.5, 7.2], "RPBE": [0.09, 0.09, 13.0, 13.1, 13.1], "log10_prefactor": 17.4}, {"step": "cyclo[CCHCHCHCHCH]* → CHCHCHCHCHC*", "rev-vdW-DF2": [-0.06, 0.58, 7.5, 8.5, 9.2], "r²SCAN+rVV10": [-0.21, 0.48, 8.6, 9.4, 10.0], "optB88-vdW": [-0.02, 0.6, 7.2, 8.3, 9.0], "RPBE": [-0.17, 0.57, 7.6, 8.6, 9.3], "bonds_at_the_saddle": "C–C 2.13 Å", "log10_prefactor": 13.6}, {"step": "CHCHCHCHCHC* → CCHCHCHCHC* + H*", "rev-vdW-DF2": [-0.31, 0.43, 10.3, 10.9, 11.3], "r²SCAN+rVV10": [-0.45, 0.38, 10.9, 11.4, 11.8], "optB88-vdW": [-0.24, 0.51, 9.5, 10.3, 10.8], "RPBE": [-0.28, 0.45, 10.1, 10.7, 11.2], "bonds_at_the_saddle": "C–H 1.46 Å", "log10_prefactor": 14.7}, {"step": "CCHCHCHCHC* → CCHCHCCHC* + H*", "rev-vdW-DF2": [0.08, 0.74, 6.7, 7.9, 8.7], "r²SCAN+rVV10": [0.05, 0.84, 5.6, 7.0, 7.9], "optB88-vdW": [0.08, 0.69, 7.2, 8.3, 9.1], "RPBE": [0.22, 0.84, 5.6, 7.0, 7.9], "bonds_at_the_saddle": "C–H 1.59 Å", "log10_prefactor": 14.4}, {"step": "CCHCHCCHC* → CCHCHC* + CHC*", "rev-vdW-DF2": [-0.06, 1.15, 1.8, 3.9, 5.4], "r²SCAN+rVV10": [-0.1, 1.24, 0.9, 3.1, 4.7], "optB88-vdW": [-0.1, 1.12, 2.2, 4.2, 5.6], "RPBE": [-0.12, 1.07, 2.7, 4.6, 5.9], "bonds_at_the_saddle": "C–C 1.95 Å", "log10_prefactor": 14.0}, {"step": "2 CHC* → CCHCHC*", "times": "1/2", "rev-vdW-DF2": [-0.33, 0.8, 4.9, 6.4, 7.4], "r²SCAN+rVV10": [-0.19, 0.92, 3.7, 5.3, 6.5], "optB88-vdW": [-0.37, 0.85, 4.4, 6.0, 7.1], "RPBE": [-0.55, 0.66, 6.4, 7.6, 8.4], "bonds_at_the_saddle": "C–C 2.16 Å", "log10_prefactor": 13.4}, {"step": "CCHCHC* + C* → CCHCHCC*", "times": "3/2", "rev-vdW-DF2": [0.14, 1.36, -2.0, 0.5, 2.3], "r²SCAN+rVV10": [0.25, 1.35, -1.9, 0.6, 2.4], "optB88-vdW": [0.09, 1.4, -2.5, 0.1, 2.0], "RPBE": [0.17, 1.45, -3.0, -0.3, 1.6], "bonds_at_the_saddle": "C–C 2.06 Å", "log10_prefactor": 12.5}, {"step": "2 H* → H2*, with no saddle by assumption", "times": "5/2", "note": "Many starts of H2* fell apart as they relaxed on the learned potential PET-MAD, so the simulation lets it split and rejoin with no saddle, beside any path that has one. DFT didn't test that.", "reaction_energy_eV": {"rev-vdW-DF2": 0.52, "r²SCAN+rVV10": 0.66, "optB88-vdW": 0.5, "RPBE": 0.49}}, {"step": "H2* → H2(g)", "times": "5/2", "rev-vdW-DF2": [0.78, 0.78, 6.4, 7.8, 8.7], "r²SCAN+rVV10": [0.94, 0.94, 4.7, 6.4, 7.5], "optB88-vdW": [0.69, 0.69, 7.4, 8.6, 9.4], "RPBE": [0.56, 0.56, 8.7, 9.7, 10.4], "log10_prefactor": 14.7}, {"step": "Ru* → Ru(s)", "reaction_energy_eV": {"rev-vdW-DF2": -1.53, "r²SCAN+rVV10": -1.58, "optB88-vdW": -1.46, "RPBE": -1.42}}]}, {"dose": "Al(N(CH3)2)3", "sum": "1/2 [Al(N(CH3)2)3]2(g) + 3/2 CCHCHCC* → Al(N(CH3)2)* + 19/10 CCHCHCHC* + 2 HCN(g) + 73/20 H2(g)", "steps": [{"step": "[Al(N(CH3)2)3]2(g) → 2 Al(N(CH3)2)3*", "times": "1/2", "rev-vdW-DF2": [-4.03, 0.0, 4.7, 4.6, 4.3], "r²SCAN+rVV10": [-4.52, 0.0, 4.7, 4.6, 4.5], "optB88-vdW": [-3.83, 0.0, 4.7, 4.6, 4.5], "RPBE": [-0.44, 0.0, -4.5, -6.8, -8.4]}, {"step": "Al(N(CH3)2)3* → Al(N(CH3)2)2* + N(CH3)2*", "rev-vdW-DF2": [0.28, 0.59, 7.0, 8.1, 8.9], "r²SCAN+rVV10": [0.33, 0.61, 6.7, 7.9, 8.8], "optB88-vdW": [0.34, 0.57, 7.2, 8.3, 9.1], "RPBE": [0.27, 8.9, 9.7, 10.3], "bonds_at_the_saddle": "Al–N 2.25 Å", "log10_prefactor": 13.3}, {"step": "Al(N(CH3)2)2* → Al(N(CH3)2)* + N(CH3)2*", "rev-vdW-DF2": [0.24, 0.56, 8.0, 9.1, 9.9], "r²SCAN+rVV10": [0.25, 0.56, 8.0, 9.1, 10.0], "optB88-vdW": [0.25, 0.54, 8.3, 9.4, 10.2], "RPBE": [-0.16, 0.27, 11.1, 11.7, 12.2], "bonds_at_the_saddle": "Al–N 2.29 Å", "log10_prefactor": 14.1}, {"step": "N(CH3)2* → CH3NCH2* + H*", "times": "2", "rev-vdW-DF2": [-0.7, 0.27, 10.9, 11.3, 11.5], "r²SCAN+rVV10": [-0.88, 0.25, 11.2, 11.5, 11.7], "optB88-vdW": [-0.55, 0.36, 10.0, 10.5, 10.9], "RPBE": [-0.59, 0.33, 10.3, 10.7, 11.0], "bonds_at_the_saddle": "C–H 1.50 Å", "log10_prefactor": 13.7}, {"step": "CH3NCH2* → CH3NCH* + H*", "times": "2", "rev-vdW-DF2": [-0.57, 0.01, 13.0, 13.1, 13.1], "r²SCAN+rVV10": [-0.67, 0.01, 13.0, 13.1, 13.1], "optB88-vdW": [-0.56, 0.03, 13.0, 13.1, 13.1], "RPBE": [-0.56, 0.02, 13.0, 13.1, 13.1], "bonds_at_the_saddle": "C–H 1.42 Å", "log10_prefactor": 13.2}, {"step": "CH3NCH* → CH3NC* + H*", "times": "2", "rev-vdW-DF2": [-0.06, 0.69, 8.7, 9.8, 10.6], "r²SCAN+rVV10": [-0.14, 0.68, 8.8, 9.9, 10.6], "optB88-vdW": [0.0, 0.76, 8.0, 9.2, 10.1], "RPBE": [-0.23, 0.5, 10.8, 11.5, 12.0], "bonds_at_the_saddle": "C–H 1.41 Å", "log10_prefactor": 15.9}, {"step": "CH3NC* → CH2NC* + H*", "times": "2", "rev-vdW-DF2": [0.28, 0.94, 3.8, 5.2, 6.2], "r²SCAN+rVV10": [0.22, 0.96, 3.6, 5.0, 6.1], "optB88-vdW": [0.31, 0.99, 3.2, 4.7, 5.8], "RPBE": [0.29, 1.16, 1.4, 3.2, 4.5], "bonds_at_the_saddle": "C–H 1.75 Å", "log10_prefactor": 13.4}, {"step": "CH2NC* → CHNC* + H*", "times": "2", "rev-vdW-DF2": [-0.15, 0.51, 7.9, 8.6, 9.1], "r²SCAN+rVV10": [-0.3, 0.44, 8.7, 9.3, 9.7], "optB88-vdW": [-0.07, 0.59, 7.1, 8.0, 8.6], "RPBE": [0.07, 0.7, 5.9, 7.0, 7.7], "bonds_at_the_saddle": "C–H 1.46 Å", "log10_prefactor": 13.1}, {"step": "CHNC* → CN* + CH*", "times": "2", "rev-vdW-DF2": [-0.97, 0.36, 9.5, 10.1, 10.5], "r²SCAN+rVV10": [-1.2, 0.24, 10.8, 11.2, 11.4], "optB88-vdW": [-0.92, 0.4, 9.0, 9.7, 10.2], "RPBE": [-0.78, 0.48, 8.2, 9.0, 9.6], "bonds_at_the_saddle": "N–C 1.76 Å", "log10_prefactor": 13.2}, {"step": "CH* → C* + H*", "times": "2/5", "rev-vdW-DF2": [-0.02, 0.95, 4.3, 5.9, 7.0], "r²SCAN+rVV10": [-0.11, 0.96, 4.2, 5.8, 6.9], "optB88-vdW": [0.02, 1.0, 3.8, 5.5, 6.6], "RPBE": [0.03, 1.01, 3.7, 5.4, 6.6], "bonds_at_the_saddle": "C–H 1.61 Å", "log10_prefactor": 14.3}, {"step": "2 CH* → C2H2*", "times": "4/5", "rev-vdW-DF2": [0.08, 1.38, -2.6, 0.0, 1.8], "r²SCAN+rVV10": [0.22, 1.51, -4.0, -1.2, 0.8], "optB88-vdW": [0.03, 1.34, -2.1, 0.4, 2.2], "RPBE": [0.1, 1.41, -2.9, -0.3, 1.6], "bonds_at_the_saddle": "C–C 2.08 Å", "log10_prefactor": 12.1}, {"step": "C2H2* → CHC* + H*", "times": "4/5", "rev-vdW-DF2": [0.31, 1.27, 2.0, 4.1, 5.7], "r²SCAN+rVV10": [0.24, 1.32, 1.4, 3.6, 5.2], "optB88-vdW": [0.33, 1.31, 1.5, 3.7, 5.3], "RPBE": [0.37, 1.26, 2.1, 4.2, 5.7], "bonds_at_the_saddle": "C–H 1.53 Å", "log10_prefactor": 15.3}, {"step": "2 CHC* → CCHCHC*", "times": "2/5", "values": "as above"}, {"step": "CCHCHC* + C* → CCHCHCC*", "times": "2/5", "values": "as above"}, {"step": "CCHCHCC* + H* → CCHCHCHC*", "times": "19/10", "rev-vdW-DF2": [-0.33, 0.96, 3.2, 5.0, 6.3], "r²SCAN+rVV10": [-0.19, 0.99, 2.9, 4.7, 6.0], "optB88-vdW": [-0.42, 1.0, 2.8, 4.6, 6.0], "RPBE": [-0.56, 0.94, 3.4, 5.2, 6.4], "bonds_at_the_saddle": "C–H 1.53 Å", "log10_prefactor": 13.4}, {"step": "CN* + H* → HCN*", "times": "2", "rev-vdW-DF2": [-0.16, 0.83, 4.6, 6.2, 7.3], "r²SCAN+rVV10": [-0.06, 0.96, 3.2, 5.0, 6.3], "optB88-vdW": [-0.17, 0.84, 4.5, 6.1, 7.2], "RPBE": [-0.11, 0.78, 5.1, 6.6, 7.6], "bonds_at_the_saddle": "C–H 1.40 Å", "log10_prefactor": 13.5}, {"step": "HCN* → HCN(g)", "times": "2", "rev-vdW-DF2": [2.29, 2.29, -6.7, -2.6, 0.3], "r²SCAN+rVV10": [2.58, 2.58, -9.9, -5.2, -1.9], "optB88-vdW": [2.16, 2.16, -5.3, -1.4], "RPBE": [1.48, 1.48, 1.9, 4.6, 6.4], "log10_prefactor": 17.5}, {"step": "2 H* → H2*, with no saddle by assumption", "times": "73/20", "values": "as above"}, {"step": "H2* → H2(g)", "times": "73/20", "values": "as above"}]}, {"dose": "H2", "sum": "Ru(s) + Al(N(CH3)2)* + 19/10 CCHCHCHC* + 123/20 H2(g) → RuAl(s) + 13/4 C2H4(g) + HCN(g) + 5/2 CH4(g) + 3/2 C*", "steps": [{"step": "CCHCHCHC* → CCHCHCC* + H*", "times": "19/10", "rev-vdW-DF2": [0.33, 1.29, 1.2, 3.3, 4.8], "r²SCAN+rVV10": [0.19, 1.18, 2.3, 4.2, 5.6], "optB88-vdW": [0.42, 1.42, -0.3, 2.1, 3.8], "RPBE": [0.56, 1.5, -1.1, 1.4, 3.2], "bonds_at_the_saddle": "C–H 1.53 Å", "log10_prefactor": 14.6}, {"step": "CCHCHCC* → CCHCHC* + C*", "times": "19/10", "rev-vdW-DF2": [-0.14, 1.22, 0.3, 2.6, 4.1], "r²SCAN+rVV10": [-0.25, 1.09, 1.7, 3.7, 5.1], "optB88-vdW": [-0.09, 1.31, -0.6, 1.8, 3.5], "RPBE": [-0.17, 1.28, -0.3, 2.0, 3.7], "bonds_at_the_saddle": "C–C 2.06 Å", "log10_prefactor": 13.3}, {"step": "Al(N(CH3)2)* → Al* + N(CH3)2*", "rev-vdW-DF2": [0.35, 0.77, 3.4, 4.8, 5.7], "r²SCAN+rVV10": [0.4, 0.84, 2.7, 4.2, 5.2], "optB88-vdW": [0.4, 0.81, 3.0, 4.4, 5.4], "RPBE": [1.04, 1.43, -3.6, -1.0, 0.8], "bonds_at_the_saddle": "Al–N 2.34 Å", "log10_prefactor": 11.5}, {"step": "CCHCHC* → 2 CHC*", "times": "19/10", "rev-vdW-DF2": [0.33, 1.13, 2.0, 4.0, 5.4], "r²SCAN+rVV10": [0.19, 1.11, 2.2, 4.2, 5.6], "optB88-vdW": [0.37, 1.22, 1.1, 3.2, 4.8], "RPBE": [0.55, 1.21, 1.1, 3.3, 4.8], "bonds_at_the_saddle": "C–C 2.16 Å", "log10_prefactor": 13.9}, {"step": "N(CH3)2* → CH3NCH2* + H*", "values": "as above"}, {"step": "CH3NCH2* → CH3NCH* + H*", "values": "as above"}, {"step": "CH3NCH* → CH3NC* + H*", "values": "as above"}, {"step": "CH3NC* → CH2NC* + H*", "values": "as above"}, {"step": "CH2NC* → CHNC* + H*", "values": "as above"}, {"step": "CHNC* → CN* + CH*", "values": "as above"}, {"step": "H2(g) → H2*", "times": "123/20", "rev-vdW-DF2": [-0.78, 0.0, 5.8, 5.7, 5.7], "r²SCAN+rVV10": [-0.94, 0.0, 5.8, 5.7, 5.7], "optB88-vdW": [-0.69, 0.0, 5.8, 5.7, 5.7], "RPBE": [-0.56, 0.0, 5.8, 5.7, 5.7]}, {"step": "H2* → 2 H*, with no saddle by assumption", "times": "123/20", "note": "Many starts of H2* fell apart as they relaxed on the learned potential PET-MAD, so the simulation lets it split and rejoin with no saddle, beside any path that has one. DFT didn't test that.", "reaction_energy_eV": {"rev-vdW-DF2": -0.52, "r²SCAN+rVV10": -0.66, "optB88-vdW": -0.5, "RPBE": -0.49}}, {"step": "CHC* + H* → C2H2*", "times": "11/20", "rev-vdW-DF2": [-0.31, 0.96, 3.9, 5.7, 6.9], "r²SCAN+rVV10": [-0.24, 1.09, 2.5, 4.5, 6.0], "optB88-vdW": [-0.33, 0.98, 3.7, 5.5, 6.8], "RPBE": [-0.37, 0.88, 4.7, 6.3, 7.5], "bonds_at_the_saddle": "C–H 1.53 Å", "log10_prefactor": 14.1}, {"step": "C2H2* → 2 CH*", "times": "11/20", "rev-vdW-DF2": [-0.08, -0.2, 2.2, 3.8], "r²SCAN+rVV10": [-0.22, -0.1, 2.2, 3.9], "optB88-vdW": [-0.03, -0.2, 2.2, 3.8], "RPBE": [-0.1, 1.32, -0.3, 2.0, 3.7], "bonds_at_the_saddle": "C–C 2.08 Å", "log10_prefactor": 13.6}, {"step": "CHC* + H* → CH2C*", "times": "13/4", "rev-vdW-DF2": [0.1, 0.86, 5.0, 6.6, 7.7], "r²SCAN+rVV10": [0.23, 0.99, 3.6, 5.5, 6.8], "optB88-vdW": [0.06, 0.86, 5.0, 6.6, 7.8], "RPBE": [-0.09, 0.69, 6.8, 8.1, 9.0], "bonds_at_the_saddle": "C–H 1.54 Å", "log10_prefactor": 14.2}, {"step": "CH2C* + H* → CH2CH*", "times": "13/4", "rev-vdW-DF2": [0.37, 0.75, 5.0, 6.4, 7.4], "r²SCAN+rVV10": [0.51, 0.86, 3.8, 5.5, 6.6], "optB88-vdW": [0.31, 0.75, 5.0, 6.4, 7.4], "RPBE": [0.34, 0.74, 5.1, 6.5, 7.5], "bonds_at_the_saddle": "C–H 1.38 Å", "log10_prefactor": 13.0}, {"step": "CH2CH* + H* → C2H4*", "times": "13/4", "rev-vdW-DF2": [0.19, 0.45, 8.2, 9.1, 9.7], "r²SCAN+rVV10": [0.29, 0.55, 7.1, 8.2, 8.9], "optB88-vdW": [0.14, 0.45, 8.2, 9.1, 9.7], "RPBE": [0.13, 0.44, 8.3, 9.2, 9.8], "bonds_at_the_saddle": "C–H 1.58 Å", "log10_prefactor": 13.0}, {"step": "C2H4* → C2H4(g)", "times": "13/4", "rev-vdW-DF2": [1.37, 1.37, 2.3, 4.8, 6.5], "r²SCAN+rVV10": [1.56, 1.56, 0.3, 3.1, 5.1], "optB88-vdW": [1.26, 1.26, 3.5, 5.8, 7.3], "RPBE": [0.63, 0.63, 10.2, 11.3, 12.0], "log10_prefactor": 16.8}, {"step": "CN* + H* → HCN*", "values": "as above"}, {"step": "HCN* → HCN(g)", "values": "as above"}, {"step": "Ru(s) + Al* → RuAl(s)", "reaction_energy_eV": {"rev-vdW-DF2": -0.38, "r²SCAN+rVV10": -0.54, "optB88-vdW": -0.37, "RPBE": -0.63}}, {"step": "C* + H* → CH*", "times": "2/5", "rev-vdW-DF2": [0.02, 0.97, 2.9, 4.8, 6.0], "r²SCAN+rVV10": [0.11, 1.08, 1.9, 3.9, 5.3], "optB88-vdW": [-0.02, 0.98, 2.9, 4.7, 6.0], "RPBE": [-0.03, 0.98, 2.9, 4.7, 6.0], "bonds_at_the_saddle": "C–H 1.61 Å", "log10_prefactor": 13.3}, {"step": "CH* + H* → CH2*", "times": "5/2", "rev-vdW-DF2": [0.67, 0.87, 3.7, 5.4, 6.5], "r²SCAN+rVV10": [0.82, 0.99, 2.4, 4.3, 5.6], "optB88-vdW": [0.6, 0.87, 3.8, 5.4, 6.6], "RPBE": [0.61, 0.85, 3.9, 5.6, 6.7], "bonds_at_the_saddle": "C–H 1.40 Å", "log10_prefactor": 13.1}, {"step": "CH2* + H* → CH3*", "times": "5/2", "rev-vdW-DF2": [0.27, 0.57, 6.8, 8.0, 8.7], "r²SCAN+rVV10": [0.37, 0.68, 5.6, 7.0, 7.9], "optB88-vdW": [0.24, 0.57, 6.8, 8.0, 8.7], "RPBE": [0.24, 0.55, 7.0, 8.1, 8.9], "bonds_at_the_saddle": "C–H 1.59 Å", "log10_prefactor": 13.0}, {"step": "CH3* + H* → CH4*", "times": "5/2", "rev-vdW-DF2": [0.2, 0.79, 5.4, 7.0, 8.2], "r²SCAN+rVV10": [0.37, 0.97, 3.5, 5.5, 6.8], "optB88-vdW": [0.04, 0.73, 6.1, 7.6, 8.7], "RPBE": [-0.13, 0.62, 7.3, 8.6, 9.5], "bonds_at_the_saddle": "C–H 1.55 Å", "log10_prefactor": 14.0}, {"step": "CH4* → CH4(g)", "times": "5/2", "rev-vdW-DF2": [0.2, 0.2, 11.3, 11.5, 11.6], "r²SCAN+rVV10": [0.25, 0.25, 10.7, 11.0, 11.2], "optB88-vdW": [0.22, 0.22, 11.0, 11.3, 11.4], "RPBE": [-0.13, 0.0, 13.0, 13.1, 13.1], "log10_prefactor": 13.2}]}]}, "competing_reactions": {"fastest_steps_of_each_reactant_and_ligand": {"Ru(C6H6)(chd)*": [{"step": "Ru(C6H6)(chd)* → Ru(cyclo[CCHCHCHCHCH])(chd)* + H*", "values": "as above"}, {"step": "Ru(C6H6)(chd)* → Ru(cyclo[CH2CHCHCHCHCH])(C6H6)* + H*", "rev-vdW-DF2": [-1.98, 0.62, 7.5, 8.4, 9.0], "r²SCAN+rVV10": [-2.37, 0.54, 8.3, 9.0, 9.6], "optB88-vdW": [-1.71, 0.59, 7.8, 8.6, 9.2], "RPBE": [-0.72, 0.54, 8.3, 9.0, 9.6], "bonds_at_the_saddle": "C–H 1.65 Å", "log10_prefactor": 13.8}, {"step": "Ru(C6H6)(chd)* → Ru(C6H6)(chd)(g)", "rev-vdW-DF2": [1.12, 1.12, 5.9, 7.9, 9.2], "r²SCAN+rVV10": [1.27, 1.27, 4.3, 6.5, 8.1], "optB88-vdW": [1.08, 1.08, 6.3, 8.1, 9.5], "RPBE": [-0.39, 0.0, 13.0, 13.1, 13.1], "log10_prefactor": 17.7}], "Al(N(CH3)2)3*": [{"step": "Al(N(CH3)2)3* → Al(N(CH3)2)2* + N(CH3)2*", "values": "as above"}, {"step": "Al(N(CH3)2)3* → Al(N(CH3)2)3(g)", "rev-vdW-DF2": [2.96, 2.96, -11.1, -5.6, -1.8], "r²SCAN+rVV10": [3.32, 3.32, -14.9, -8.8, -4.5], "optB88-vdW": [2.93, 2.93, -10.8, -5.4, -1.6], "RPBE": [0.65, 0.65, 13.0, 13.1, 13.1], "log10_prefactor": 20.4}], "H2*": [{"step": "H2* → 2 H*", "rev-vdW-DF2": [-0.52, 0.02, 13.0, 13.1, 13.1], "r²SCAN+rVV10": [-0.66, 0.01, 13.0, 13.1, 13.1], "optB88-vdW": [-0.5, 0.03, 13.0, 13.1, 13.1], "RPBE": [-0.49, 0.02, 13.0, 13.1, 13.1], "bonds_at_the_saddle": "H–H 1.18 Å", "log10_prefactor": 13.2}, {"step": "H2* → H2(g)", "values": "as above"}], "chd*": [{"step": "chd* → cyclo[CH2CHCHCHCHCH]* + H*", "rev-vdW-DF2": [-0.49, 0.17, 11.7, 11.9, 12.0], "r²SCAN+rVV10": [-0.67, 0.0, 13.0, 13.1, 13.1], "optB88-vdW": [-0.38, 0.29, 10.4, 10.8, 11.0], "RPBE": [-0.34, 0.29, 10.4, 10.7, 11.0], "bonds_at_the_saddle": "C–H 1.46 Å", "log10_prefactor": 13.3}, {"step": "chd* → chd(g)", "rev-vdW-DF2": [2.12, 2.12, -4.4, -0.5, 2.1], "r²SCAN+rVV10": [2.31, 2.31, -6.4, -2.2, 0.7], "optB88-vdW": [2.0, 2.0, -3.1, 0.5, 3.0], "RPBE": [0.72, 0.72, 10.6, 11.8, 12.7], "log10_prefactor": 18.1}], "C6H6*": [{"step": "C6H6* → cyclo[CCHCHCHCHCH]* + H*", "rev-vdW-DF2": [0.11, 0.65, 8.1, 9.0, 9.6], "r²SCAN+rVV10": [0.06, 0.71, 7.5, 8.5, 9.2], "optB88-vdW": [0.19, 0.74, 7.2, 8.2, 9.0], "RPBE": [0.29, 0.85, 5.9, 7.2, 8.1], "bonds_at_the_saddle": "C–H 1.68 Å", "log10_prefactor": 14.7}, {"step": "C6H6* → C6H6(g)", "values": "as above"}], "N(CH3)2*": [{"step": "N(CH3)2* → CH3NCH2* + H*", "values": "as above"}]}, "the_precursor_alone": {"about": "One dose and purge of the precursor on the clean face at 400 °C, in rev-vdW-DF2's simulation.", "gases_given_off_less_taken_up_per_nm2": {"H2(g)": 8.2, "Ru(C6H6)(chd)(g)": -2.6, "C6H6(g)": 2.2}, "left_on_each_nm2": {"CCHCHCC*": 3.5, "C*": 0.52, "Al*": 0.15}, "one_of_its_routes": "Ru(C6H6)(chd)(g) → Ru(s) + C6H6(g) + 6/5 CCHCHCC* + 14/5 H2(g)", "steps": [{"step": "Ru(C6H6)(chd)(g) → Ru(C6H6)(chd)*", "values": "as above"}, {"step": "Ru(C6H6)(chd)* → Ru(cyclo[CCHCHCHCHCH])(chd)* + H*", "values": "as above"}, {"step": "Ru(cyclo[CCHCHCHCHCH])(chd)* → Ru(chd)* + cyclo[CCHCHCHCHCH]*", "values": "as above"}, {"step": "Ru(chd)* → Ru(cyclo[CH2CHCHCHCHCH])* + H*", "values": "as above"}, {"step": "Ru(cyclo[CH2CHCHCHCHCH])* → Ru* + cyclo[CH2CHCHCHCHCH]*", "values": "as above"}, {"step": "cyclo[CH2CHCHCHCHCH]* → C6H6* + H*", "values": "as above"}, {"step": "C6H6* → C6H6(g)", "values": "as above"}, {"step": "cyclo[CCHCHCHCHCH]* → CHCHCHCHCHC*", "values": "as above"}, {"step": "CHCHCHCHCHC* → CCHCHCHCHC* + H*", "values": "as above"}, {"step": "CCHCHCHCHC* → CCHCHCCHC* + H*", "values": "as above"}, {"step": "CCHCHCCHC* → CCHCHC* + CHC*", "values": "as above"}, {"step": "CHC* → C2* + H*", "times": "3/5", "rev-vdW-DF2": [0.3, 1.2, 2.0, 4.0, 5.5], "r²SCAN+rVV10": [0.21, 1.2, 2.0, 4.0, 5.5], "optB88-vdW": [0.31, 1.24, 1.6, 3.7, 5.2], "RPBE": [0.38, 1.21, 2.0, 4.0, 5.5], "bonds_at_the_saddle": "C–H 1.50 Å", "log10_prefactor": 14.6}, {"step": "2 CHC* → CCHCHC*", "times": "1/5", "values": "as above"}, {"step": "C2* → 2 C*", "times": "3/5", "rev-vdW-DF2": [-0.73, 1.11, 1.5, 3.5, 4.9], "r²SCAN+rVV10": [-0.88, 1.13, 3.4, 4.8], "optB88-vdW": [-0.63, 1.2, 0.5, 2.7, 4.2], "RPBE": [-0.8, 1.32, -0.7, 1.7, 3.4], "bonds_at_the_saddle": "C–C 1.94 Å", "log10_prefactor": 13.3}, {"step": "CCHCHC* + C* → CCHCHCC*", "times": "6/5", "values": "as above"}, {"step": "2 H* → H2*, with no saddle by assumption", "times": "14/5", "values": "as above"}, {"step": "H2* → H2(g)", "times": "14/5", "values": "as above"}, {"step": "Ru* → Ru(s)", "values": "as above"}]}, "by_thermodynamics": {"about": "Each reactant's most favourable overall reaction by itself or with the film, whatever its rate, among the calculated solids and this network's gases, by rev-vdW-DF2's free energy at 300 °C.", "Ru(C6H6)(chd)": {"reaction": "Ru(C6H6)(chd)(g) → Ru(s) + 17/2 C(s) + 7/2 CH4(g)", "electronic energy, and free energy at 200, 300 and 400 °C with each gas at 1 bar, in eV": {"rev-vdW-DF2": [-5.39, -7.0, -7.3, -7.58], "r²SCAN+rVV10": [-5.57, -7.17, -7.47, -7.75], "optB88-vdW": [-5.54, -7.15, -7.45, -7.73], "RPBE": [-4.44, -6.05, -6.35, -6.63]}, "agreement": "The functionals agree on the sign at 300 °C, where they differ by up to 1.12 eV, or 16% of its mean size."}, "Al(N(CH3)2)3": {"reaction": "4 RuAl(s) + [Al(N(CH3)2)3]2(g) → 6 AlN(s) + 4 Ru(s) + 3 C(s) + 9 CH4(g)", "electronic energy, and free energy at 200, 300 and 400 °C with each gas at 1 bar, in eV": {"rev-vdW-DF2": [-13.65, -18.98, -19.92, -20.84], "r²SCAN+rVV10": [-14.42, -19.75, -20.69, -21.61], "optB88-vdW": [-14.43, -19.76, -20.7, -21.62], "RPBE": [-12.83, -18.16, -19.1, -20.02]}, "agreement": "The functionals agree on the sign at 300 °C, where they differ by up to 1.60 eV, or 8% of its mean size."}, "H2": "none"}, "decomposition_in_the_gas": {"method": "Single points in Gaussian bases in our DFT code, on PBE0-D3(BJ) structures, for the single steps that a search with the learned potential OrbMol-v2 found likeliest. Saddles have transition-state theory's rates, and bonds that break without one a ceiling, from rejoining at every collision. The rates are for 10 Pa of the vapour in 100 Pa of N2, and are forward ones alone, so less is lost where the products rejoin. Surfaces, chains and routes of several steps aren't counted, and can be far faster. Against 5 measured rates of silanes' and aluminium alkyls' eliminations at high pressure, the rates were off by a mean factor of 18.1 in ωB97M-V, 19.8 in PBE0-D3(BJ) and 86.0 in r²SCAN-D4. As free-energy barriers, in ωB97M-V, 8 differences between them of over 0.2 eV (0.68 on average) were 29% off, and 100% had the right sign. So ωB97M-V missed our pass mark (tenfold, with differences under 50% off and 85% right in sign). No transition metal's rate was checked, nor the slowing at low pressure. These rates aren't in the simulation.", "Ru(C6H6)(chd)": {"fastest_at_400_°C": "Ru(C6H6)(chd) → Ru(chd) + C6H6", "doubts": ["A cyclic diene can pass its hydrogens to the metal and on to another ligand, or lose them as H2, in several steps, which the total lacks.", "Some of these results are doubtful; see the notes after them."], "log10 of a ceiling on the calculated channels' forward rate per second at 200, 300 and 400 °C": {"ωB97M-V": [-14.0, -8.3, -4.3], "PBE0-D3(BJ)": [-14.0, -8.3, -4.3], "r²SCAN-D4": [-15.0, -9.1, -5.0], "ωB97M(2)": [-20.2, -13.4, -8.6], "CCSD(T)": [-17.6, -11.3, -6.8]}, "notes_on_the_results": {"doubts": ["ωB97M-V's energy of Ru(C6H6)(chd) → Ru(chd) + C6H6 is 33 kJ/mol below CCSD(T)'s 338 (both electronic), so the main value is unsure.", "The energy of Ru(C6H6)(chd) → Ru(chd) + C6H6 by ωB97M(2) lies 47 kJ/mol outside the other functionals' 305 to 314 (all electronic). Either side may be wrong."]}}, "Al(N(CH3)2)3": {"fastest_at_400_°C": "Al(N(CH3)2)3 → AlH(N(CH3)2)2 + CH3NCH2", "doubts": ["These are the rates of the route through single Al(N(CH3)2)3 alone, and neither the vapour's rate nor a ceiling on it: at 300 °C it's mostly oligomers, which may decompose far faster by themselves.", "Some of these results are doubtful; see the notes after them."], "log10 of the calculated channels' forward rate per second at 200, 300 and 400 °C": {"ωB97M-V": [-10.5, -5.0, -1.2], "PBE0-D3(BJ)": [-9.6, -4.3, -0.5], "r²SCAN-D4": [-8.3, -3.2, 0.4], "ωB97M(2)": [-10.5, -5.0, -1.2], "CCSD(T)": [-10.8, -5.3, -1.4]}, "notes_on_the_results": {"doubts": ["The splitting of Al2(N(CH3)2)6 isn't counted as decomposition. In ωB97M-V, under 0.1% of the formula units in 10 Pa are single Al(N(CH3)2)3 at 100 °C, and 16.8% at 400 °C. The total lacks their reactions with each other, and the oligomers' own channels."]}}, "H2": {"fastest_at_400_°C": "H2 → 2 H", "log10 of a ceiling on the calculated channels' forward rate per second at 200, 300 and 400 °C": {"ωB97M-V": [-39.8, -31.6, -25.8], "PBE0-D3(BJ)": [-38.0, -30.1, -24.5], "r²SCAN-D4": [-39.4, -31.3, -25.6], "ωB97M(2)": [-39.8, -31.6, -25.8], "CCSD(T)": [-40.2, -31.9, -26.1]}}}}, "simulated_growth": {"about": "Simulated every 25 °C. Growth is the metal's atoms a nm² in the last cycle, and counts from 0.15. It's unlimited, as in chemical vapour deposition, if it's over 30 or if a dose of the precursor by itself still deposits over a quarter as much after 200 to 1,900 s of it, on the shared steps, which lack any traps or routes that this cycle's add. That deposit may then still be changing, by tenfold or more. What one reactant deposits otherwise is named at about that share, and etching is a net loss of the metal. Such rates assume an endless supply of gas. Self-limited growth needn't be saturated, since the cycle may clear the residues that stop a reactant by itself. A window is where growth is self-limited, the metal's share of the deposit is within 9 at.% of the film's, the precursor doesn't go on depositing with its residues, and no foreign solid is named. One is named only if it's favoured at the end of every dose (in unlimited growth, of the precursor's), among the elements and the incomplete set of compounds, nearly all binary, that were calculated. The face also has to hold over one atom a nm² of each of its foreign elements, even if only in whole ligands, so a solid may be favoured within a window too. Of several, the one that gains most for each of its atoms is named, though another may be more stable. Where the cycles swing, and no solid passes that test in all of them, one that passes it in over half of them is named. Wherever growth passed those tests as self-limited, up to five cycles were also run with the precursor's dose 100 times as long, and likewise with that of any co-reactant with Al or Zn. The precursor's part of a deposit is its metal, and that co-reactant's is all the rest. Unless that part was then under 4.5 atoms a nm², or under 7.5 times the usual growth, whole runs followed with the dose 10 and 100 times as long, and one that swings gives its mean. A rise from one length to the next is steep if each usual dose's length adds over 0.15 atoms a nm², and over a quarter of the usual growth. Growth doesn't count as self-limited where that part passes 45 atoms a nm² (80 for the precursor on a metal, with a co-reactant of Si or B, or with one of Al or Zn where the precursor alone deposits under 0.15) with or after a steep rise, even if it then levels off. Where the hundredfold dose gave under 45, but over 13.5 and over 22.5 times the usual growth, a dose 1,000 times as long was run too, which counts only if its own rise is steep. All those runs start from the clean face, which a longer dose can poison sooner, so a rise can be missed. The amounts are given up to 400 °C, and not for the further runs. All four functionals put every checked deposition from a halide, a carbonyl or RuO4 too far uphill, by about half of its enthalpy's mean size, so a lack of growth, or etching, may be false even where they agree.", "doubt": "The precursor's carbon has no sink in the model's main runs, so any that stays shuts the face, and limits the growth by assumption. A lack of deposition by the precursor alone, or a window's upper end, is therefore no sign that it's stable. In the other limit, if its carbon can also become graphite with no barrier, which may be too easy, the precursor alone first goes on depositing at 250 °C in rev-vdW-DF2. Only bare C atoms and chains become graphite, so any other fragments can jam the face, and delay that by over 100 K. At 300 °C in r²SCAN+rVV10 the cycles don't settle, but swing, and their mean is given. Such swings need the model's uniform layer, and may not be real. In rev-vdW-DF2 at 375 °C a dose converts or removes nearly all of the main solid in the one layer within reach, so with a deeper reach it might go on.", "rev-vdW-DF2": {"outcomes": {"50 to 275 °C": "no growth of RuAl, with solid AlN favoured", "300 to 350 °C": "self-limited growth, with solid AlN favoured", "375 °C": "self-limited growth, with solid AlN favoured; a dose converts or removes nearly all of the main solid within reach, so the amounts may depend on that assumed depth", "400 to 425 °C": "self-limited growth, off the film's composition", "450 to 575 °C": "self-limited growth, off the film's composition, with solid Al4C3 favoured", "600 to 625 °C": "growth, off the film's composition, with solid Al4C3 favoured; the deposit rises steeply with a longer dose of Al(N(CH3)2)3, to several layers", "650 °C": "growth, off the film's composition, with solid Al4C3 favoured; the co-reactant by itself, from the clean face, goes on depositing its own metal"}, "°C": [100, 150, 200, 250, 300, 350, 400], "Ru in a cycle": [0, 0, 0, 0, 0.44, 2.8, 2.0], "Al in a cycle": [0, 0, 0, 0, 0.46, 2.0, 4.1], "Ru from the precursor alone, with no sink for its carbon": [0, 0.02, 0, 0, 0, 0, 0], "Ru from the precursor alone, if its residues can form solids, and its carbon graphite, with no barrier": [0, 0.02, 0, 3.4, 20, 670, 4600], "still_changing_in_the_last_cycle": "125 and 225 °C", "C left in broken ligands by its first dose": [9.6, 9.6, 15, 20, 20, 20, 18], "at_275_°C_where_the_cycles_give_no_growth": {"left_on_each_nm2": {"CCHCHCHC*": 4.4, "N*": 2.6, "Al(N(CH3)2)*": 1.5, "Al*": 0.59}, "most_limiting_step": "The face is still slowly filling with C, of which the doses remove less than they bring."}}, "r²SCAN+rVV10": {"outcomes": {"50 to 175 °C": "no growth of RuAl, with solid AlN favoured", "200 °C": "self-limited growth, off the film's composition, with solid AlN favoured", "225 to 275 °C": "no growth of RuAl, with solid AlN favoured", "300 to 450 °C": "self-limited growth, off the film's composition, with solid AlN favoured", "475 to 500 °C": "self-limited growth, with solid AlN favoured", "525 °C": "self-limited growth, off the film's composition", "550 °C": "self-limited growth, off the film's composition; a dose converts or removes nearly all of the main solid within reach, so the amounts may depend on that assumed depth", "575 to 625 °C": "self-limited growth, off the film's composition", "650 °C": "growth, off the film's composition; the deposit rises steeply with a longer dose of Al(N(CH3)2)3, to several layers"}, "°C": [100, 150, 200, 250, 300, 350, 400], "Ru in a cycle": [0, 0.0098, 0.31, 0, 1.4, 3.2, 3.1], "Al in a cycle": [0, 0.0097, 0, 0.0087, 0.25, 0, 0.76], "Ru from the precursor alone, with no sink for its carbon": [0, 0.0062, 0.015, 0, 0, 0, 0], "Ru from the precursor alone, if its residues can form solids, and its carbon graphite, with no barrier": [0, 0.0062, 0.3, 2.5, 4.2, 220, 1700], "still_changing_in_the_last_cycle": "200 °C", "where_the_layer_swings_from_cycle_to_cycle_so_that_the_last_ones'_mean_is_given": "300 °C", "C left in broken ligands by its first dose": [9.6, 9.6, 11, 18, 20, 20, 20], "at_175_°C_where_the_cycles_give_no_growth": {"left_on_each_nm2": {"NH*": 11, "H*": 7.9, "CCHCHC*": 2.4, "CCHCHCHC*": 1.5}, "most_limiting_step": "2 CHC* → CCHCHC*, in the dose and purge of Ru(C6H6)(chd). Its barrier on the bare face is 0.92 eV. Made ten times faster both ways, it raises the growth a few cycles later from 0.037 to 0.091, the most of 19 tried that pile up no residue. Over the last 20 of 200 more cycles the mean growth is 0.15 with that haste, and 0.045 without."}}, "optB88-vdW": {"outcomes": {"50 to 275 °C": "no growth of RuAl, with solid AlN favoured", "300 to 325 °C": "self-limited growth, off the film's composition, with solid Al4C3 favoured", "350 to 375 °C": "self-limited growth, off the film's composition, with solid C favoured", "400 °C": "self-limited growth, off the film's composition, with solid C favoured; a dose converts or removes nearly all of the main solid within reach, so the amounts may depend on that assumed depth", "425 °C": "self-limited growth, off the film's composition, with solid C favoured", "450 to 575 °C": "self-limited growth, off the film's composition, with solid Al4C3 favoured", "600 to 650 °C": "growth, off the film's composition, with solid Al4C3 favoured; the deposit rises steeply with a longer dose of Al(N(CH3)2)3, to several layers"}, "°C": [100, 150, 200, 250, 300, 350, 400], "Ru in a cycle": [0, 0, 0, 0, 0.28, 1.2, 2.4], "Al in a cycle": [0.026, 0, 0, 0, 1.5, 3.2, 4.3], "Ru from the precursor alone, with no sink for its carbon": [0, 0.02, 0, 0, 0, 0, 0], "Ru from the precursor alone, if its residues can form solids, and its carbon graphite, with no barrier": [0, 0.02, 0, 0, 4.4, 140, 2000], "C left in broken ligands by its first dose": [9.6, 9.6, 14, 20, 21, 21, 18], "at_275_°C_where_the_cycles_give_no_growth": {"left_on_each_nm2": {"CCHCHCHC*": 4.4, "Al*": 2.8, "N*": 2.3, "Al(N(CH3)2)*": 1.8}, "most_limiting_step": "None was confirmed. Making CCHCHCHC* + C* → CCHCHCHCC* ten times faster both ways raises the growth a few cycles later from 3.7e-07 to 2.6e-06, the most of 45 tried that pile up no residue, but that gain fades. Over the last 20 of 200 more cycles the mean growth is 0.045 with that haste, and 0.042 without. No other step was followed so long."}}, "RPBE": {"outcomes": {"50 to 325 °C": "no growth of RuAl, with solid AlN favoured", "350 to 450 °C": "no growth of RuAl, with solid Al4C3 favoured", "475 to 650 °C": "no growth of RuAl"}, "°C": [100, 150, 200, 250, 300, 350, 400], "Ru in a cycle": [0, 0, 0, 0, 0, 0, 0], "Al in a cycle": [0, 0, 0, 0.0064, 0.067, 0.54, 0.9], "Ru from the precursor alone, with no sink for its carbon": [0, 0, 0, 0, 0, 0, 0], "Ru from the precursor alone, if its residues can form solids, and its carbon graphite, with no barrier": [0, 0, 0, 0, 0, 0, 0], "still_changing_in_the_last_cycle": "225 to 250, 325 and 425 to 650 °C", "C left in broken ligands by its first dose": [0, 0, 0, 0, 0, 0, 0], "at_400_°C_where_the_cycles_give_no_growth": {"left_on_each_nm2": {"Al*": 14, "C*": 3.7, "AlH*": 0.28}, "most_limiting_step": "Ru(C6H6)(chd)* → Ru(cyclo[CCHCHCHCHCH])(chd)* + H*, in the dose and purge of Ru(C6H6)(chd). Its barrier on the bare face is 0.43 eV. Made ten times faster both ways, it raises the growth a few cycles later from 4.4e-06 to 3.7e-05, the most of 71 tried that pile up no residue. Over the last 20 of 200 more cycles the mean growth is 3.7e-05 with that haste, and 4.4e-06 without."}}, "rev-vdW-DF2, if every adsorbate crowds every other": {"50 to 125 °C": "no growth of RuAl", "150 °C": "no growth of RuAl, with solid C favoured", "175 to 250 °C": "no growth of RuAl", "275 °C": "no growth of RuAl, with solid C favoured", "300 to 400 °C": "self-limited growth, off the film's composition, with solid C favoured", "425 to 475 °C": "self-limited growth, off the film's composition; a dose converts or removes nearly all of the main solid within reach, so the amounts may depend on that assumed depth", "500 to 525 °C": "self-limited growth", "550 °C": "self-limited growth; a dose converts or removes nearly all of the main solid within reach, so the amounts may depend on that assumed depth", "575 °C": "self-limited growth", "600 to 650 °C": "self-limited growth, off the film's composition"}}, "one_simulated_cycle": {"about": "Cycle 94 of rev-vdW-DF2's simulation at 350 °C, on each nm². Only the largest amounts are given.", "doses": [{"dose": "Ru(C6H6)(chd)", "gases_given_off_less_taken_up": {"H2(g)": 7.1, "Ru(C6H6)(chd)(g)": -2.8, "C6H6(g)": 2.8}, "left_after_its_purge": {"CCHCHCC*": 3.7, "N*": 2.5, "CCHCHCHC*": 0.18, "C*": 0.16, "Al*": 0.094, "CCHCHC*": 0.056}, "change_in_solids": {"Ru(s)": 2.8}}, {"dose": "Al(N(CH3)2)3", "gases_given_off_less_taken_up": {"H2(g)": 6.0, "HCN(g)": 3.1, "[Al(N(CH3)2)3]2(g)": -0.96, "HN(CH3)2(g)": 0.11, "Al(N(CH3)2)3(g)": -0.1}, "left_after_its_purge": {"CCHCHCHC*": 3.9, "N*": 2.5, "Al(N(CH3)2)*": 1.5, "CCHCHCC*": 0.7, "Al*": 0.095}, "change_in_solids": {"Ru(s)": -0.53, "RuAl(s)": 0.53}}, {"dose": "H2", "gases_given_off_less_taken_up": {"H2(g)": -26, "CH4(g)": 15, "C2H4(g)": 3.2, "HCN(g)": 1.4, "HN(CH3)2(g)": 0.045, "C6H6(g)": 0.011}, "left_after_its_purge": {"C*": 3.0, "N*": 2.5, "Al*": 0.096}, "change_in_solids": {"Ru(s)": -1.5, "RuAl(s)": 1.5}}]}, "simulated_window_up_to_400_°C": {"rev-vdW-DF2": "none", "r²SCAN+rVV10": "none", "optB88-vdW": "none", "RPBE": "none", "agreement": "No functional has one.", "rev-vdW-DF2, if every adsorbate crowds every other": "none", "self-limited growth, without the window's other conditions": {"rev-vdW-DF2": "300 to 400 °C", "r²SCAN+rVV10": "200 and 300 to 400 °C", "optB88-vdW": "300 to 400 °C", "RPBE": "none"}}}